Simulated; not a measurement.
{"formula": "Na2CeWN4", "space_group": "Pmn2_1", "property": "Bader charges", "method": {"name": "r²SCAN, with Bader's analysis of the density", "program": "our DFT code", "known_error": "In our tests on over 100 crystals, our DFT code's and VASP's mean charges of an element differed by 0.01 e in the median, and by about 0.3 e at most, in perchlorates, where our DFT code's match a calculation with all the electrons."}, "notes": ["Sites are numbered by element in the order of the structure's list, and are given only where an element's atoms differ by 0.05 e or more.", "A Bader charge is not an oxidation state: in a salt it's usually smaller, and in an alloy it also counts how the atoms share the space.", "Our own script averages the atoms' charges, and gives any maximum of the density on a bond between two like atoms of a non-metal or metalloid to those atoms.", "The values leave out spin–orbit coupling.", "The remaining notes are on the crystal's structure and ground state.", "The gap in r²SCAN is typically 20 to 30% too narrow, by our tests.", "With spin–orbit coupling a gap in r²SCAN is usually too narrow, so it needn't be nearer the real one than the gap without."], "structure": {"cell": {"a": 7.127, "b": 7.007, "c": 5.113}, "sites": [["Na", "4b", 0.2448, 0.1454, 0], ["Ce", "2a", 0, 0.3597, 0.4998], ["W", "2a", 0, 0.6782, 0.0468], ["N", "2a", 0, 0.4164, 0.971], ["N", "2a", 0, 0.6615, 0.4043], ["N", "4b", 0.2287, 0.8025, 0.9676]], "relaxed_in": "r²SCAN", "starting_structure": "a calculated one from the Alexandria database"}, "values": {"mean_charges_e": {"Na": 0.85, "Ce": 2.07, "W": 2.38, "N": -1.54}, "charges_of_unlike_sites_e": {"N1": -1.53, "N2": -1.44, "N3": -1.59}, "mean_basin_volumes_Å3": {"Na": 8.9, "Ce": 19.3, "W": 12.9, "N": 19.4}}, "ground_state": {"method": "r²SCAN", "program": "our DFT code", "energy_above_hull_meV_per_atom": 62, "magnetic_order": "none"}, "run_times": {"this_property": ["Our DFT code, r²SCAN single point with Bader charges (16 atoms, 160 k-points): 1.9 min on 4 vCPUs (Intel Xeon)."]}}